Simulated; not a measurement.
{"what": "The passage of one Mg atom through monolayer 1T-HfS₂ with one S vacancy in the upper face.", "series": ["Metals through monolayer 1T-HfS₂ with one S vacancy in the upper face (the metal changes)", "Mg through openings in monolayer 1T-HfS₂ (the opening changes)", "Mg through sheets with one chalcogen vacancy in the upper face (the sheet changes)"], "method": "Plane-wave PAW DFT in our DFT code, with a smooth cutoff about 330 eV, Gaussian smearing of 0.01 eV, a dipole correction and a search for lower electronic states at each minimum and top. Structures, and every value that names no other method, are from r²SCAN+rVV10 on Γ alone, at its own lattice constant. The values of HSE06+rVV10, rev-vdW-DF2, RPBE are single points at those structures, and not their own minima or saddles. HSE06's rVV10 has our DFT code's own fitted damping. RPBE has no dispersion. Each value under energies includes the change that r²SCAN+rVV10 gave on a Γ-centred 3×3 k-mesh. The periodic cell is neutral, with one guest, and the sheet free-standing, with no substrate, metal film or field. Energies are static, with no zero-point or thermal terms, and with collinear spin and no spin–orbit coupling.", "search": "The learned potential PET-MAD-S 1.6 proposed the structures: it dropped the atom on up to ten spots of each face (or of one, where they're alike) and put it at 16 random places in the sheet, all within 2.7 Å of the defect's middle, and relaxed 15 ways through, of which 3 had their minima relaxed in DFT. The minima and tops given here were then relaxed in r²SCAN+rVV10, with every atom free and the cell fixed, the tops by a climbing elastic band. The atom was also dropped into the widest channel in r²SCAN+rVV10 itself. The path is the lowest over all those hops, which may be joined through copies by symmetry. Hops that looked far lower than the highest weren't climbed. No path was tried on which the atom stays behind in place of one of the sheet's, so a lower route may exist.", "lab_check": "The barriers are unchecked, as we found no measured one for a metal's passage through a known opening. Against related measurements, mostly on supported sheets or bulk crystals, r²SCAN+rVV10 missed two of our marks. Taking a top under the free atom's energy plus 0.3 eV as passable, it gave 4 of 5 reported outcomes (3 of them inferred with DFT's help), but not the only one that was blocked, Au at bilayer silica. For K on graphene it gave a binding 46% (0.46 eV) stronger, and a height just over 7% lower, than those on graphite, against marks of 25% and 7%. It met our marks on 6 bond lengths in graphene's holes (1.2% off on average; 4 are EXAFS fits of N-doped carbon powders) and on adatoms' sites and magnetism (5 of 6 right, but not Co's site).", "known_errors": "The search can miss a lower path or minimum. A second one, with other random starts and twice the effort, moved 5 of 58 random cases' barriers by over 0.1 eV: one down by 0.4 eV (53%), and four up by 8 to 14%. Another learned potential led DFT to a barrier over 0.1 eV lower in 2 of 27 (by 4 to 5%), and to such a deeper minimum in 1 of 28 (by 7% of its binding). Cells about twice as large moved 10 barriers by 0.05 eV on average (1.5% of their mean, but 45% of the smallest), and their binding energies by up to 7%, though the cases that depend most on the k-mesh weren't among them. In 4 cases VASP, on the same structures, differed by up to 0.02 eV in the barrier (at most 8%) and up to 0.13 eV in the binding energy (29% of that one).", "definitions": "A minimum counts if the guest has pulled none of the sheet's atoms from its place and lies within 3.5 Å of the defect's axis, or else only where no other was found. A landing is the lowest such one that an atom dropped from that side relaxed into, which can lie within the sheet, or at which the proposed paths stopped at over 1.9 Å from the middle on that side, if the way from there has the same top. A barrier is the path's top over that landing, so it leaves out the energy to get away again afterwards. The binding energy is the free atom's and the empty sheet's, less that of the deepest minimum that counts, which needn't lie on the path. A height is over the sheet's middle plane, as that lies about the atom. The solid metal is hcp Mg.", "doubts": ["Some of these results are doubtful; see the notes after them."], "empty_sheet": {"cell": "Hf16S31", "unstrained_lattice_constant_A": 3.633, "faces_are_alike": false, "widest_straight_channel_radius_to_the_nuclei_A": 2.03, "cell_moment_muB": {"r²SCAN+rVV10": 0.0, "HSE06+rVV10": 0.0, "rev-vdW-DF2": 0.0, "RPBE": 0.0}, "highest_filled_and_lowest_empty_level_from_the_upper_vacuum_eV": {"r²SCAN+rVV10": [-5.13, -4.97], "HSE06+rVV10": [-5.17, -4.81]}, "about": "This is the lowest form that was found from starts near the plain cut. One whose atoms have hopped to other sites could be lower.", "largest_move_as_the_opening_relaxed_A": 0.41}, "free_atom_moment_muB": {"r²SCAN+rVV10": 0.0, "HSE06+rVV10": 0.0, "rev-vdW-DF2": 0.0, "RPBE": 0.0}, "outcome": "In r²SCAN+rVV10 the cell's moment is 2 μB at the upper landing and 0 at the top, so the barrier assumes that the spin changes freely on the way.", "energies": {"barrier_from_above_eV": {"r²SCAN+rVV10": 3.22, "HSE06+rVV10": 3.26, "rev-vdW-DF2": 2.9, "RPBE": 2.91}, "barrier_from_below_eV": {"r²SCAN+rVV10": 2.39, "HSE06+rVV10": 2.16, "rev-vdW-DF2": 2.21, "RPBE": 2.16}, "binding_energy_eV": {"r²SCAN+rVV10": 1.77, "HSE06+rVV10": 1.75, "rev-vdW-DF2": 1.44, "RPBE": 1.16}, "top_over_the_free_atom_eV": {"r²SCAN+rVV10": 1.44, "HSE06+rVV10": 1.51, "rev-vdW-DF2": 1.46, "RPBE": 1.74}, "deepest_minimum_over_the_solid_metal_eV": {"r²SCAN+rVV10": 0.04}, "top_over_the_solid_metal_eV": {"r²SCAN+rVV10": 3.26}, "deepest_minimum_over_an_adatom_on_the_perfect_sheet_eV": {"r²SCAN+rVV10": -0.3, "HSE06+rVV10": -0.56, "rev-vdW-DF2": -0.16, "RPBE": -0.21}, "top_over_an_adatom_on_the_perfect_sheet_eV": {"r²SCAN+rVV10": 2.92, "HSE06+rVV10": 2.7, "rev-vdW-DF2": 2.73, "RPBE": 2.69}}, "agreement": {"barrier_from_above": "The 4 functionals span 0.36 eV (11% of r²SCAN+rVV10's value), and agree on the sign.", "binding_energy": "The 4 functionals span 0.61 eV (34% of r²SCAN+rVV10's value), and agree on the sign.", "top_over_the_free_atom": "The 4 functionals span 0.30 eV (21% of r²SCAN+rVV10's value), and agree on the sign."}, "rates": {"about": "log₁₀ of the passages a second of an atom at the upper landing, by Arrhenius's law with an assumed, and not calculated, attempt frequency of 10¹³ per second. It leaves out getting away on the far side, and the atom's leaving by easier ways.", "at_100_C": {"r²SCAN+rVV10": -30.5, "HSE06+rVV10": -31.0, "rev-vdW-DF2": -26.2, "RPBE": -26.3, "spread_in_decades": 4.9}, "at_400_C": {"r²SCAN+rVV10": -11.1, "HSE06+rVV10": -11.4, "rev-vdW-DF2": -8.7, "RPBE": -8.8, "spread_in_decades": 2.7}}, "landing_from_above": {"height_A": 2.16, "nearest_neighbours_A": {"S": [2.53, 2.53], "Hf": [3.06, 3.06]}, "guest_hirshfeld_moment_muB": 0.01, "guest_bader_charge_e": 0.99, "largest_move_of_a_sheet_atom_A": 0.22, "cell_moment_muB": {"r²SCAN+rVV10": 2.0, "HSE06+rVV10": 2.0, "rev-vdW-DF2": 2.0, "RPBE": 2.0}, "about_the_moments": "On the finer k-mesh r²SCAN+rVV10 gives the cell 0.0 μB, so these moments, and the splitting of any levels, come partly from the coarser one.", "highest_filled_and_lowest_empty_level_from_the_upper_vacuum_eV": {"r²SCAN+rVV10": [-4.68, -4.59], "HSE06+rVV10": [-4.72, -4.45]}}, "landing_from_below": {"height_A": -2.5, "nearest_neighbours_A": {"S": [2.34, 2.34, 2.34]}, "guest_hirshfeld_moment_muB": 0.01, "guest_bader_charge_e": 1.68, "largest_move_of_a_sheet_atom_A": 0.12, "cell_moment_muB": {"r²SCAN+rVV10": 2.0, "HSE06+rVV10": 2.0, "rev-vdW-DF2": 2.0, "RPBE": 2.0}, "highest_filled_and_lowest_empty_level_from_the_upper_vacuum_eV": {"r²SCAN+rVV10": [-5.13, -4.97], "HSE06+rVV10": [-5.17, -4.82]}}, "top_of_the_path": {"height_A": 0.65, "nearest_neighbours_A": {"S": [2.32, 2.37, 2.42], "Hf": [2.94, 2.97, 2.98]}, "guest_hirshfeld_moment_muB": 0.0, "guest_bader_charge_e": 1.65, "sheet_bonds_opened": ["Hf–S from 2.51 to 4.76 Å"], "sheet_bonds_made": ["Hf–S from 4.25 to 2.56 Å"], "largest_move_of_a_sheet_atom_A": 2.35, "cell_moment_muB": {"r²SCAN+rVV10": 0.0, "HSE06+rVV10": 0.0, "rev-vdW-DF2": 0.0, "RPBE": 0.0}, "about_the_moments": "On the finer k-mesh r²SCAN+rVV10 gives the cell 0.22 μB, so these moments, and the splitting of any levels, come partly from the coarser one.", "highest_filled_and_lowest_empty_level_from_the_upper_vacuum_eV": {"r²SCAN+rVV10": [-4.9, -4.72], "HSE06+rVV10": [-4.96, -4.57]}, "energy_of_bending_the_sheet_alone_eV": 4.04}, "path": {"about": "From above to below, in r²SCAN+rVV10, without the finer mesh. Energies count from the landing from above, and the images' include the smearing's entropy.", "steps": [{"minimum_eV": 0.0, "height_A": 2.16, "nearest_neighbours_A": {"S": [2.53, 2.53], "Hf": [3.06, 3.06]}}, {"hop": "climbed", "top_eV": 2.91, "images_height_A": [2.16, 2.1, 1.75, 1.22, 1.18, 0.65, -0.64, -1.64, -2.33], "images_eV": [0.0, 0.46, 1.72, 2.75, 2.82, 2.91, 2.22, 1.6, 1.41], "images_cell_moment_muB": [2.0, 2.0, 2.0, 2.0, 2.0, 0.0, 0.0, 0.0, 0.0]}, {"minimum_eV": 1.41, "height_A": -2.33, "nearest_neighbours_A": {"S": [2.31, 2.38, 2.4], "Hf": [3.25]}}, {"hop": "climbed", "top_eV": 1.51, "images_height_A": [-2.33, -2.52, -2.74, -2.96, -3.06, -3.21, -3.02, -2.5], "images_eV": [1.41, 1.51, 1.3, 0.89, 0.79, 0.92, 0.75, 0.59], "images_cell_moment_muB": [0.0, 0.0, 0.0, 2.0, 2.0, 2.0, 2.0, 2.0], "its_dips_relaxed": [{"minimum_eV": 0.79, "height_A": -3.04, "nearest_neighbours_A": {"S": [2.5, 2.5, 2.53], "Hf": [3.15]}}]}, {"minimum_eV": 0.59, "height_A": -2.5, "nearest_neighbours_A": {"S": [2.34, 2.34, 2.34]}}], "crosses_this_far_from_the_axis_A": 1.8, "higher_paths_tops_eV": [3.34, 3.42]}, "structures": {"about": "Cartesian positions in Å, from r²SCAN+rVV10, of the guest and of 24 of the sheet's atoms about its way.", "cell": [[14.533, 0.0, 0.0], [-7.267, 12.586, 0.0], [0.0, 0.0, 17.0]], "empty": ["Hf -2.09 1.21 -0.27", "S -1.76 -1.01 -1.39", "Hf -3.67 4.26 0.06", "S -1.82 3.06 1.38", "S -3.79 2.19 -1.58", "Hf 0.00 -2.41 -0.27", "S 1.74 -3.10 1.38", "S 0.00 -4.37 -1.58", "Hf 2.09 1.21 -0.27", "S 3.56 0.04 1.38", "S 1.76 -1.01 -1.39", "Hf 0.00 4.20 0.01", "S 1.82 3.06 1.38", "S 0.00 2.03 -1.39", "S 0.00 6.27 1.46", "S -1.83 5.25 -1.41", "Hf 3.64 -2.10 0.01", "Hf 3.67 4.26 0.06", "S 3.79 2.19 -1.58", "S 1.83 5.25 -1.41", "Hf -5.52 1.04 0.06", "S -3.56 0.04 1.38", "Hf -3.64 -2.10 0.01", "S -1.74 -3.10 1.38"], "landing_from_above": ["Mg 0.00 1.27 1.96", "Hf -1.95 1.08 -0.38", "S -1.80 -1.09 -1.53", "Hf -3.67 4.22 0.06", "S -1.74 3.01 1.39", "S -3.77 2.19 -1.52", "Hf 0.00 -2.23 -0.14", "S 1.77 -3.04 1.44", "S 0.00 -4.28 -1.40", "Hf 1.95 1.08 -0.38", "S 3.49 0.04 1.34", "S 1.79 -1.09 -1.53", "Hf 0.00 4.25 -0.11", "S 1.74 3.01 1.39", "S 0.00 2.13 -1.59", "S 0.00 6.24 1.43", "S -1.87 5.25 -1.44", "Hf 3.66 -2.11 -0.02", "Hf 3.67 4.22 0.06", "S 3.77 2.19 -1.52", "S 1.87 5.25 -1.44", "Hf -5.48 1.05 0.07", "S -3.49 0.04 1.34", "Hf -3.66 -2.11 -0.02", "S -1.77 -3.05 1.44"], "landing_from_below": ["Mg 0.00 0.00 -2.57", "Hf -2.13 1.23 -0.17", "S -1.78 -1.03 -1.45", "Hf -3.68 4.27 0.06", "S -1.78 3.08 1.39", "S -3.77 2.18 -1.55", "Hf 0.00 -2.46 -0.17", "S 1.77 -3.09 1.39", "S 0.00 -4.36 -1.55", "Hf 2.13 1.23 -0.17", "S 3.56 0.01 1.39", "S 1.78 -1.03 -1.45", "Hf 0.00 4.32 0.03", "S 1.78 3.08 1.39", "S 0.00 2.05 -1.45", "S 0.00 6.31 1.47", "S -1.83 5.24 -1.44", "Hf 3.74 -2.16 0.03", "Hf 3.68 4.27 0.06", "S 3.78 2.18 -1.55", "S 1.83 5.24 -1.44", "Hf -5.54 1.05 0.06", "S -3.56 0.00 1.39", "Hf -3.74 -2.16 0.03", "S -1.77 -3.09 1.39"], "top_of_the_path": ["Mg -0.45 1.56 0.25", "Hf -3.20 1.59 1.37", "S -1.50 -0.41 0.87", "Hf -3.52 4.25 -0.17", "S -1.54 3.44 1.33", "S -3.53 1.80 -1.02", "Hf 0.05 -2.36 0.28", "S 1.94 -3.16 1.50", "S -0.05 -4.15 -1.33", "Hf 2.23 1.24 -0.92", "S 3.51 0.14 0.97", "S 1.49 -1.13 -1.40", "Hf 0.09 4.38 -0.54", "S 1.79 2.91 0.87", "S 0.16 2.20 -1.94", "S 0.04 6.25 1.13", "S -1.87 5.29 -1.80", "Hf 3.64 -2.09 -0.19", "Hf 3.80 4.24 -0.23", "S 4.02 2.26 -2.04", "S 2.01 5.41 -1.73", "Hf -5.71 0.85 0.09", "S -4.53 -0.27 2.20", "Hf -3.76 -2.13 0.69", "S -1.79 -3.40 1.75"]}, "notes_on_the_results": {"doubts": ["The finer k-mesh moved r²SCAN+rVV10's barrier from 2.91 to 3.22 eV, so it probably depends on the cell's size too. On that mesh the guest leaves a band partly filled, which at this coverage costs an energy that a lone atom wouldn't pay."]}, "run_times": ["relaxation with r²SCAN+rVV10 in our DFT code (3 atoms): 8 s on 8 vCPUs (AMD EPYC).", "starting structures, relaxed by the learned potential PET-MAD-S 1.6 (47 atoms): 39 s on 4 vCPUs (AMD EPYC).", "r²SCAN+rVV10 relaxations in our DFT code, with searches for lower electronic states, 25 runs (47 to 48 atoms): 51 to 632 s each on 16 vCPUs (AMD EPYC, Intel Xeon).", "a search for resting places and paths, by the learned potential PET-MAD-S 1.6 (48 atoms): 524 s on 8 vCPUs (Intel Xeon).", "r²SCAN+rVV10 climbing elastic band in our DFT code, with a search for lower electronic states at its top, 4 runs (48 atoms): 846 to 1,261 s each on 16 vCPUs (AMD EPYC, Intel Xeon).", "single points in our DFT code, with searches for lower electronic states, by r²SCAN+rVV10, rev-vdW-DF2, RPBE, 5 runs (1 to 48 atoms): 33 to 630 s each on 16 vCPUs (AMD EPYC, AMD EPYC 9755, Intel Xeon).", "HSE06+rVV10 single point in our DFT code, started from r²SCAN+rVV10's, with searches for lower electronic states, 3 runs (48 atoms): 29 to 42 s each on one H100.", "single points in our DFT code, with searches for lower electronic states, by r²SCAN+rVV10 (47 atoms): 168 s on 16 vCPUs (AMD EPYC).", "HSE06+rVV10 single point in our DFT code, started from r²SCAN+rVV10's, with searches for lower electronic states, 2 runs (1 to 47 atoms): 12 to 26 s each on one H200.", "r²SCAN+rVV10 relaxation of the solid metal in our DFT code (2 atoms): 10 s on 8 vCPUs (Intel Xeon)."]}